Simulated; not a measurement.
{"formula": "BaSr2In9", "space_group": "R-3m", "property": "relaxed structure and formation energy", "method": {"name": "r²SCAN", "program": "dft", "known_error": "On alloys and other crystals with few anions or none in our tests, it missed measured formation enthalpies by 0.05 eV per atom and volumes by 1.5% on average. Its competing phases and elements may have used any of our builds. Put on one zero, their energies agreed within 0.13 meV per atom in nine of ten, but about one magnetic run in fifty ended in another state."}, "notes": ["A learned potential took the relaxation's first steps, and DFT finished it. No distortion of lower symmetry was looked for, except any that an order of spins or orbitals brings, so the crystal may be unstable against one.", "The hull is built from a list of measured and predicted phases of these elements, in the same method. Most of those were relaxed by a learned potential and then loosely by DFT, which in a few left the potential's cell as it was.", "The states at the Fermi level are averaged over about 0.1 eV.", "A label such as In1 counts that element's sites, in the structure's order.", "The formation energy is relative to bcc Ba, fcc Sr (ferromagnetic in r²SCAN, unlike the real metal; the moments lower that metal by about 8 meV per Sr atom) and tetragonal In.", "Our list of phases has no other structure of this formula, so none was compared."], "structure": {"cell": {"a": 6.397, "c": 29.801}, "sites": [["Ba", "3a", 0, 0, 0], ["Sr", "6c", 0, 0, 0.1409], ["In", "3b", 0, 0, 0.5], ["In", "6c", 0, 0, 0.3377], ["In", "18h", 0.1611, 0.8389, 0.2488]], "relaxed_in": "r²SCAN", "before_relaxation": {"source": "a calculated one from the Alexandria database", "space_group": "R-3m", "cell": {"a": 6.318, "c": 31.53}, "sites": [["Ba", "3a", 0, 0, 0], ["Sr", "6c", 0, 0, 0.1409], ["In", "3b", 0, 0, 0.5], ["In", "6c", 0, 0, 0.3363], ["In", "18h", 0.1636, 0.8364, 0.2484]]}}, "values": {"formation_energy_eV_per_atom": -0.429, "energy_above_hull_meV_per_atom": 102, "cohesive_energy_eV_per_atom": 2.7, "band_gap_eV": 0.0, "states_at_fermi_level_per_eV_per_atom": 0.5, "unenhanced_sommerfeld_coefficient_mJ_per_K2_per_mol_of_atoms": 1.19, "density_g_per_cm3": 6.35, "volume_Å3_per_atom": 29.34, "magnetic_order": "none", "dimensions_of_bonding": 3, "is_polar": false, "nearest_neighbours_Å": {"In–In": 3.06, "Sr–In": 3.61, "Ba–In": 3.7}, "neighbours": {"Ba": "18 In (6 at 3.70 and 12 at 4.07 Å) and 2 Sr at 4.20 Å", "Sr": "12 In (6 at 3.61, 3 at 3.68 and 3 at 3.77 Å), 3 Sr at 4.00 Å and 1 Ba at 4.20 Å", "In1": "6 In at 3.10 Å and 6 Sr at 3.77 Å [icosahedron]", "In2": "9 In (3 at 3.06, 3 at 3.19 and 3 at 3.70 Å) and 3 Ba at 3.70 Å", "In3": "7 In at 3.06 to 3.31 Å, 3 Sr (2 at 3.61 and 1 at 3.68 Å) and 2 Ba at 4.07 Å [icosahedron]"}, "lowest_mixture_of_other_formulas": [{"formula": "BaIn4", "space_group": "I4/mmm", "share_of_atoms": 0.417, "formation_energy_eV_per_atom": -0.513, "structure_is_from": "the Materials Project"}, {"formula": "SrIn2", "space_group": "P6_3/mmc", "share_of_atoms": 0.375, "formation_energy_eV_per_atom": -0.621, "structure_is_from": "the Materials Project"}, {"formula": "SrIn4", "space_group": "I4/mmm", "share_of_atoms": 0.208, "formation_energy_eV_per_atom": -0.407, "structure_is_from": "the Materials Project"}], "energy_above_that_mixture_meV_per_atom": 102}, "notes_on_the_results": {"notes": ["No moments survive from a start with parallel spins."]}, "run_times": {"relaxation_and_ground_state": ["The learned potential PET-MAD, first guess at the structure, which DFT may not use (12 atoms): 10 s on 4 vCPUs (AMD EPYC).", "r²SCAN single point, 4 runs (12 atoms): from 12 s (108 k-points, light settings) to 30 s (256 k-points) on 4 vCPUs, summing to 81 s.", "r²SCAN relaxation (12 atoms, 108 k-points, 5 steps): 9 s on 16 vCPUs (AMD EPYC).", "r²SCAN single point with band energies (12 atoms, 196 k-points, bands at 88 k-points): 16 s on 16 vCPUs (AMD EPYC).", "Together these used 13 vCPU-minutes."]}}